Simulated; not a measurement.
{"formula": "C7H6Cl4N2O2", "space_group": "Cc", "property": "Bader charges", "method": {"name": "r²SCAN+rVV10, with Bader's analysis of the density", "program": "our DFT code", "known_error": "In our tests on over 100 crystals, our DFT code's and VASP's mean charges of an element differed by 0.01 e in the median, and by about 0.3 e at most, in perchlorates, where our DFT code's match a calculation with all the electrons."}, "notes": ["Sites are numbered by element in the order of the structure's list, and are given only where an element's atoms differ by 0.05 e or more.", "A Bader charge is not an oxidation state: in a salt it's usually smaller, and in an alloy it also counts how the atoms share the space.", "Our own script averages the atoms' charges, and gives any maximum of the density on a bond between two like atoms of a non-metal or metalloid to those atoms.", "The remaining notes are on the crystal's structure and ground state.", "In a crystal of molecules, the gap in r²SCAN+rVV10 was typically 35 to 45% narrower than by G₀W₀ in our tests."], "structure": {"cell": {"a": 5.551, "b": 17.193, "c": 11.275, "beta": 92.46}, "sites": [["C", "4a", 0, 0.0972, 0], ["C", "4a", -0.0128, 0.3891, 0.9538], ["C", "4a", 0.0767, 0.3786, 0.0713], ["C", "4a", 0.112, 0.3606, 0.8614], ["C", "4a", 0.2913, 0.3411, 0.0919], ["C", "4a", 0.3317, 0.3205, 0.884], ["C", "4a", 0.3639, 0.3242, 0.4699], ["H", "4a", 0.0665, 0.2196, 0.518], ["H", "4a", 0.0443, 0.3667, 0.7705], ["H", "4a", 0.1122, 0.2423, 0.3207], ["H", "4a", 0.3722, 0.3314, 0.1798], ["H", "4a", 0.3187, 0.0802, 0.4372], ["H", "4a", 0.3965, 0.2923, 0.7135], ["O", "4a", 0.2798, 0.2894, 0.5568], ["O", "4a", 0.3604, 0.3041, 0.3648], ["N", "4a", 0.4126, 0.3138, -0.0011], ["N", "4a", 0.461, 0.2899, 0.7995], ["Cl", "4a", 0.3071, 0.1228, 0.0347], ["Cl", "4a", 0.3788, 0.4512, 0.6228], ["Cl", "4a", 0.4138, 0.0887, 0.688], ["Cl", "4a", 0.4866, 0.4668, 0.3764]], "relaxed_in": "r²SCAN+rVV10", "starting_structure": "a measured one from the Crystallography Open Database"}, "values": {"mean_charges_e": {"C": 0.58, "H": 0.33, "O": -1.26, "N": -1.35, "Cl": -0.19}, "charges_of_unlike_sites_e": {"C1": 0.36, "C2": 0.01, "C3": 0.12, "C4": 0.03, "C5": 0.5, "C6": 1.13, "C7": 1.88, "H1": 0.54, "H2": 0.1, "H3": 0.52, "H4": 0.19, "H5": 0.11, "H6": 0.51}, "mean_basin_volumes_Å3": {"C": 8.4, "H": 4.2, "O": 16.6, "N": 15.7, "Cl": 29.1}}, "ground_state": {"method": "r²SCAN+rVV10", "program": "our DFT code", "energy_above_hull_meV_per_atom": 207, "magnetic_order": "none"}, "run_times": {"this_property": ["Our DFT code, r²SCAN+rVV10 single point with Bader charges (42 atoms, 96 k-points): 35 s on 16 vCPUs (AMD EPYC)."]}}